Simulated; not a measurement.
{"formula": "Zr3NiIrAuAl3", "space_group": "P-6", "property": "plasma frequency and Fermi velocity", "method": {"name": "r²SCAN", "program": "The DFT code and BoltzTraP2 26.3.1", "known_error": "In our tests on 28 metals, its plasma frequencies missed the measured ones by 13% in the median and were mostly too high, most of all in the magnets Fe and FeSn, at 1.7 and 2.6 times the measured."}, "notes": ["BoltzTraP2 interpolated the bands from 406 irreducible k-points. The sums over the Fermi surface are at 300 K, without spin–orbit coupling. The plasma frequency is Drude's, unscreened. All electrons are taken to have one mean free path λ, which isn't calculated. Correlations that make electrons heavier are left out."], "caution": "Some of these results are doubtful; see the notes after them.", "values": {"plasma_frequency_eV": 3.05, "rms_fermi_velocity_1e5_m_per_s": 5.0, "resistivity_times_mean_free_path_1e-16_ohm_m2": 27.6, "lowest_plasma_frequency_eV": 0.69, "highest_plasma_frequency_eV": 5.18, "resistivity_times_mean_free_path_along_best_axis_1e-16_ohm_m2": 9.62, "resistivity_times_mean_free_path_along_worst_axis_1e-16_ohm_m2": 409}, "structure": {"cell": {"a": 7.108, "c": 3.555}, "sites": [["Zr", "3j", 0.0158, 0.405, 0], ["Ni", "1a", 0, 0, 0], ["Ir", "1d", "1/3", "2/3", 0.5], ["Au", "1f", "2/3", "1/3", 0.5], ["Al", "3k", 0.2436, 0.241, 0.5]], "relaxed_in": "r²SCAN", "starting_structure": "a calculated one from the Open Quantum Materials Database"}, "ground_state": {"method": "r²SCAN", "program": "dft", "energy_above_hull_meV_per_atom": 3, "magnetic_order": "none"}, "notes_on_the_results": {"notes": ["The plasma frequency is 0.69 eV in the ab plane and 5.18 along c, with a root mean square of 3.05. On their own k-mesh, these sums have 0.25 states per eV and atom at the Fermi level.", "The resistivity times λ is 409 × 10⁻¹⁶ Ω m² in the ab plane and 9.62 along c, with a harmonic mean of 27.6.", "Its free electrons move almost only along one direction. Such a metal often opens a gap by a Peierls distortion, which needs a larger cell or less symmetry than the relaxation allows."]}, "run_times": {"this_property": ["r²SCAN single point with band energies (9 atoms, 396 k-points, bands at 63 k-points): 24 s on 4 vCPUs (AMD EPYC).", "r²SCAN single point with band energies, 4 runs (9 atoms, 396 k-points): from 10 s (bands at 180 k-points) to 20 s (bands at 320 k-points) on 16 vCPUs (AMD EPYC), summing to 65 s.", "BoltzTraP2, band interpolation and Boltzmann transport, 3 runs (9 atoms, 6 bands): from 5 s (406 irreducible k-points) to 6 s (180 irreducible k-points) on 4 vCPUs (AMD EPYC), summing to 17 s.", "Together these used 20 vCPU-minutes."]}}